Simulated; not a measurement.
{"title": "On bare α-Al₂O₃(0001), BF₃ converts the oxide: one Al atom leaves with F ligands, and the rest of the reagent stays", "sort": "conversion", "process": "A model of a step in thermal atomic layer etching. Materials and reagents are varied systematically, so this pair needn't be a known or workable etch.", "surface": "bare α-Al₂O₃(0001). The reacting atom is one of the top Al atoms, chosen for its low coordination. It starts with 3 O as neighbours.", "notation": "Each energy is that of its equation's right side less the left, so it's negative where energy is released. What isn't in square brackets is a gas.", "series": [{"series": "On oxides, BF₃ converts the oxide: a metal atom leaves with F ligands, and the rest of the reagent stays", "what_changes": "the surface", "here": "bare α-Al₂O₃(0001)"}, {"series": "On bare α-Al₂O₃(0001), a reagent converts the oxide: one Al atom leaves with F ligands, and the rest of the reagent stays", "what_changes": "the reagent", "here": "BF₃"}], "method": {"slab": "The slab was cut from the bulk crystal, with 4 Al–O₃–Al layers, of which the lowest is held. Its back is bare and relaxed. For this record DFT relaxed all but the 35 held atoms of the slab's 140 (Al₅₆O₈₄), in a periodic cell of 12.58 by 12.58 Å at 120° (1.37 nm²) that is 27.5 Å high.", "dft": "Plane-wave PAW DFT in our DFT code, with a cutoff of 570 eV (around which the plane waves fade out), the Γ point alone, Gaussian smearing of 0.02 eV and a dipole correction. Each gas is one molecule in a box, at the same cutoff. Structures were converged on r²SCAN+rVV10's own forces, to 0.03 eV/Å unless a doubt says otherwise, by our optimiser, in which a learned potential only chooses the next point. Each energy is then a single point with a search for lower electronic states, magnetic ones included. The values in HSE06-D3(BJ), rev-vdW-DF2, RPBE and ωB97M-V are such single points on r²SCAN+rVV10's structures, and not those methods' own minima or saddles. RPBE has no dispersion term, so can put a state that dispersion binds, as it does a large adsorbed molecule, far too high.", "search": "Each changed surface was searched with the potential PET-MAD-S 1.6, learned from r²SCAN without spin, with D3(BJ) added, in 432 relaxations from random starts, short hot dynamics, ligands placed anew and hops of anions. Only forms in which every ligand is whole and bonded to some metal atom or the new centre, and no other metal atom has moved by over 1.6 Å, were counted. Those counts include a deeper search, from new starts and with more moves of anions, for the surface with 1 B in place of its Al atom. Molecules' shapes and spins were searched with the learned potential OrbMol-v2. DFT relaxed the lowest one or few of each, and its own lowest is given. A lower form may exist."}, "known_errors": ["This sort of step hasn't been checked against measurements on surfaces.", "A search with twice the effort and another seed led DFT to a form of one of the changed surfaces over 0.1 eV lower in 11 of 46 repeated cases (by up to 1.33 eV). Those repeats were made without any deeper search. On halides, slabs with 1.5 to 2.1 times the atoms changed 12 cases' energies by 0.076 eV on average (2.1% of their mean size), and by at most 0.22. VASP, on the same structures and where it found the same total moments, changed 26 cases' energies by 0.035 eV on average (1.3% of their mean size), and by at most 0.18. A finer k-mesh changed 24 cases' energies by 0.007 eV on average (0.2% of their mean size), and by at most 0.08.", "With two or more ligands on the atom, one search alone can miss a far lower form. ", "Molecules and crystals passed our check of the changes between like cases, against measured or tabulated enthalpies, which include the vibrations that these energies lack. r²SCAN+rVV10's mean errors, with their shares of the enthalpies' mean size, were 0.17 eV (5%) for 19 sublimations of halides, 0.10 eV (9%) for 13 gaseous dimers and adducts, 0.31 eV (33%) for 9 gas reactions that each exchange two to four F for Cl (half of it from InF₃ alone) and 0.33 eV (35%) for 4 reactions that form gaseous acetylacetonates. In the first two groups its values mostly lie above the enthalpies. On r²SCAN+rVV10's structures the four shares were 4, 8, 50 and 52% in HSE06-D3(BJ); 11, 10, 39 and 46% in rev-vdW-DF2; 43, 42, 41 and 53% in RPBE; 4, 5, 35 and 24% in ωB97M-V.", "Energies are electronic ones, extrapolated to no smearing, with no zero-point, thermal or entropy terms and no spin–orbit coupling. They hold for this slab and coverage, and the slab's size wasn't varied for this case.", "These are differences between minima. No barrier was calculated, nor any decomposition of the ligands, and each gas is the one written molecule, though some would condense or form larger ones.", "A conversion counts from the free reagent and the bare surface, so it includes the binding of all that stays. The merely adsorbed reagent may lie far lower, so a negative value doesn't show that the oxide is etched."], "values": [{"quantity": "energy of the conversion", "definition": "[the starting surface] + BF₃ → [the surface with 1 B in place of its Al atom] + AlF₃", "eV": {"r²SCAN+rVV10": -0.38, "HSE06-D3(BJ)": -0.18, "rev-vdW-DF2": -0.64, "RPBE": -0.88, "ωB97M-V": -0.44}, "agreement": "The 4 methods with dispersion agree on the sign, and span 0.46 eV, or 121% of r²SCAN+rVV10's value. RPBE, without dispersion, has the same sign as r²SCAN+rVV10."}], "states": {"about": "All of these are r²SCAN+rVV10's, unless a key names another method. An atom's number is its place in the cell, and a bonded neighbour is any atom within about 1.3 times the sum of the covalent radii. A slab's gap and edges are those of the whole thin slab at its k-points, surface states and underside included, so they aren't the material's own. Where a molecule has no bound empty level, its LUMO is a state of its box. The dipole is the whole cell's, and is positive where its positive end is on top. Numbers differ from state to state. Positions are those of the reacting atom, its ligands and their bonded neighbours, or of the atoms around a vacancy, with the vacuum along +z.", "each": [{"state": "the starting surface", "formula": "Al₅₆O₈₄", "bonded_neighbours_Å": {"Al139": "O130 1.69, O126 1.69, O118 1.69"}, "bonds_that_tie_it_to_the_surface_Å": {"Al139": [1.69, 1.69, 1.69]}, "bader_charges_e": {"Al139": 2.55}, "gap_eV": {"r²SCAN+rVV10": 5.37, "HSE06-D3(BJ)": 6.18}, "band_edges_from_the_vacuum_eV": {"r²SCAN+rVV10": {"highest_filled": -6.65, "lowest_empty": -1.28}, "HSE06-D3(BJ)": {"highest_filled": -7.37, "lowest_empty": -1.19}}, "dipole_e_Å": 0.01, "positions_Å": "O118 10.56 3.56 12.62; O126 8.71 5.81 12.62; O130 7.69 3.08 12.62; Al139 8.98 4.15 12.76"}, {"state": "BF₃", "formula": "BF₃", "bonded_neighbours_Å": {"B1": "F3 1.31, F2 1.31, F4 1.31"}, "bader_charges_e": {"B1": 2.51, "F4": -0.84}}, {"state": "the surface with 1 B in place of its Al atom", "formula": "Al₅₅BO₈₄", "bonded_neighbours_Å": {"B140": "O126 1.39, O118 1.39, O130 1.39"}, "bonds_that_tie_it_to_the_surface_Å": {"B140": [1.39, 1.39, 1.39]}, "bader_charges_e": {"B140": 2.43}, "gap_eV": {"r²SCAN+rVV10": 5.4, "HSE06-D3(BJ)": 6.23}, "band_edges_from_the_vacuum_eV": {"r²SCAN+rVV10": {"highest_filled": -6.85, "lowest_empty": -1.45}, "HSE06-D3(BJ)": {"highest_filled": -7.59, "lowest_empty": -1.37}}, "dipole_e_Å": -0.15, "positions_Å": "O118 10.28 3.66 12.52; O126 8.76 5.52 12.52; O130 7.91 3.27 12.52; B140 8.98 4.15 12.57"}, {"state": "AlF₃", "formula": "AlF₃", "bonded_neighbours_Å": {"Al1": "F4 1.63, F3 1.63, F2 1.63"}, "bader_charges_e": {"Al1": 2.6, "F2": -0.87, "F3": -0.87, "F4": -0.87}, "homo_lumo_gap_eV": {"r²SCAN+rVV10": 8.18, "HSE06-D3(BJ)": 9.33}, "positions_Å": "Al1 8.02 8.16 7.73; F2 8.25 8.48 9.31; F3 8.06 6.62 7.20; F4 7.74 9.38 6.69"}]}, "run_times": ["r²SCAN+rVV10 relaxation in our DFT code, with the learned potential PET-MAD choosing the steps, 2 runs (140 atoms): 36 to 46 s each on 16 vCPUs (AMD EPYC).", "r²SCAN+rVV10 single point in our DFT code, with a search for lower electronic states, 2 runs (140 atoms): 47 to 68 s each on 16 vCPUs (AMD EPYC).", "search for low forms with the learned potential PET-MAD and D3(BJ), 4 runs (140 to 142 atoms): 1,704 to 5,005 s each on 16 vCPUs (AMD EPYC, Intel Xeon).", "search for low forms with the learned potential PET-MAD and D3(BJ) (140 atoms): 2,277 s on 32 vCPUs (Intel Xeon).", "rev-vdW-DF2 single point in our DFT code, with a search for lower electronic states, 2 runs (140 atoms): 32 to 83 s each on 16 vCPUs (AMD EPYC, Intel Xeon).", "RPBE single point in our DFT code, with a search for lower electronic states, 2 runs (140 atoms): 20 to 43 s each on 16 vCPUs (AMD EPYC).", "HSE06-D3(BJ) single point in our DFT code, with a search for lower electronic states, 2 runs (140 atoms): 15 to 16 s each on one H200.", "ωB97M-V single point in our DFT code, with a search for lower electronic states, 2 runs (140 atoms): 20 to 22 s each on one H200.", "search for a molecule's low forms with the learned potential OrbMol-v2, 2 runs (4 atoms): 14 to 21 s each on 8 vCPUs (AMD EPYC).", "r²SCAN+rVV10 relaxation of a molecule in our DFT code, with the learned potential OrbMol-v2 choosing the steps, 2 runs (4 atoms): 13 to 15 s each on 16 vCPUs (AMD EPYC).", "r²SCAN+rVV10 single point of a molecule in our DFT code, with a search for lower electronic states, 2 runs (4 atoms): 28 to 29 s each on 8 vCPUs (AMD EPYC).", "rev-vdW-DF2 single point of a molecule in our DFT code, with a search for lower electronic states, 2 runs (4 atoms): 18 to 20 s each on 8 vCPUs (AMD EPYC).", "RPBE single point of a molecule in our DFT code, with a search for lower electronic states, 2 runs (4 atoms): 10 s each on 8 vCPUs (AMD EPYC).", "HSE06-D3(BJ) single point of a molecule in our DFT code, with a search for lower electronic states, 2 runs (4 atoms): 20 to 23 s each on 8 vCPUs (AMD EPYC).", "ωB97M-V single point of a molecule in our DFT code, with a search for lower electronic states, 2 runs (4 atoms): 63 to 79 s each on 8 vCPUs (AMD EPYC)."]}